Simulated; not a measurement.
{"formula": "Mg3NpN4", "space_group": "I4/mmm", "property": "electric field gradients and quadrupole couplings", "method": {"name": "r²SCAN", "program": "dft", "known_error": "In our tests on 74 crystals, none a known magnet or with a U, 83 quadrupole couplings lay typically 10% from the measured ones, but small ones can be far off, and in four salts with nearly degenerate d orbitals Fe's Mössbauer splittings were mostly 1.6 to 3 times too large."}, "notes": ["The gradients are for atoms at rest. Vzz is the tensor's principal value of largest size. A coupling is the size of eQVzz/h, for the isotope's tabulated quadrupole moment Q (Stone, IAEA, INDC(NDS)-0833, 2021). A site's number counts its element's sites in the structure's order.", "Spin–orbit coupling is left out, which can move the gradients at and beside Np. In our tests it moved some heavy elements' by next to nothing, and Bi's in Bi₂Se₃ by over half.", "The gradients are those of the magnetic state, whose order, uneven filling of the orbitals or slight distortion can give a site a gradient or an asymmetry that the structure's symmetry forbids. Where it makes a site's atoms differ, the largest is given. An NQR line leaves out the hyperfine field of that order, which would split it.", "The remaining notes are on the crystal's structure and ground state.", "A partly filled 5f shell has several states in r²SCAN, and a calculation can end in one that is up to 0.1 eV per atom above the lowest, with another gap and another ranking of the magnetic orders.", "The ground state's moments on neptunium are the spins alone, without the orbital moments that spin–orbit coupling brings. The real moments on neptunium, and their order, may be quite different, or they may vanish.", "r²SCAN puts the filled 5f levels of neptunium too high and the empty ones too low, so the real gap may be much wider than r²SCAN's.", "With spin–orbit coupling a gap in r²SCAN is usually too narrow, so it needn't be nearer the real one than the gap without.", "r²SCAN can choose the wrong magnetic order, or give one to a crystal that really has none."], "values": {"sites": {"Mg1": {"Vzz_1e21_V_per_m2": 1.04, "asymmetry": 0.0, "isotope": "25Mg", "quadrupole_coupling_size_MHz": 5.01, "highest_NQR_line_MHz": 1.5}, "Mg2": {"Vzz_1e21_V_per_m2": -1.24, "asymmetry": 0.0, "isotope": "25Mg", "quadrupole_coupling_size_MHz": 5.98, "highest_NQR_line_MHz": 1.79}, "Np": {"Vzz_1e21_V_per_m2": null}, "N1": {"Vzz_1e21_V_per_m2": 1.78, "asymmetry": 0.69, "Vzz_axis": "at right angles to c (towards a neighbouring Mg)", "isotope": "14N", "quadrupole_coupling_size_MHz": 0.881, "highest_NQR_line_MHz": 0.813}, "N2": {"Vzz_1e21_V_per_m2": 0.079, "asymmetry": 0.01, "Vzz_axis": "along c (towards a neighbouring Np)", "isotope": "14N", "quadrupole_coupling_size_MHz": 0.039, "highest_NQR_line_MHz": 0.029}}}, "structure": {"cell": {"a": 4.54, "c": 8.716}, "sites": [["Mg", "2a", 0, 0, 0], ["Mg", "4d", 0, 0.5, 0.25], ["Np", "2b", 0, 0, 0.5], ["N", "4c", 0, 0.5, 0], ["N", "4e", 0, 0, 0.2695]], "relaxed_in": "r²SCAN", "starting_structure": "a guess, made by putting other elements into another crystal's structure, and relaxing or resizing it with learned potentials"}, "ground_state": {"method": "r²SCAN", "program": "dft", "energy_above_hull_meV_per_atom": 0, "magnetic_order": "antiferromagnetic"}, "notes_on_the_results": {"notes": ["In 10²¹ V/m², Vzz comes out as +27.5 (asymmetry 0.00) at Np. That isn't given as a value, since the f shell may be partly filled, and this calculation can't be relied on for which of its orbitals are filled.", "By Löwdin's projections, N1's p orbital along the axis of Vzz holds 1.50 electrons, and the two across it 1.48 each on average; N2's p orbital along the axis of Vzz holds 1.41 electrons, and the two across it 1.51 each on average. These counts move charge from anions to cations, so they compare only between sites with like neighbours, and to about 0.03 electron. In our tests an imbalance of under 0.2 electron followed the gradient poorly."]}, "run_times": {"this_property": ["r²SCAN single point with electric field gradients (16 atoms, 216 k-points, spin-polarised): 17 s on 16 vCPUs (Intel Xeon).", "r²SCAN single point (16 atoms, 216 k-points, spin-polarised): 15 s on 16 vCPUs (Intel Xeon).", "Together these used 8.5 vCPU-minutes."]}}